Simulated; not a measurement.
{"formula": "Pd2Pt5Al", "space_group": "Pbam", "property": "Bader charges", "method": {"name": "r²SCAN, with Bader's analysis of the density", "program": "our DFT code", "known_error": "In our tests on over 100 crystals, our DFT code's and VASP's mean charges of an element differed by 0.01 e in the median, and by about 0.3 e at most, in perchlorates, where our DFT code's match a calculation with all the electrons."}, "notes": ["Sites are numbered by element in the order of the structure's list, and are given only where an element's atoms differ by 0.05 e or more.", "A Bader charge is not an oxidation state: in a salt it's usually smaller, and in an alloy it also counts how the atoms share the space.", "Our own script averages the atoms' charges, and gives any maximum of the density on a bond between two like atoms of a non-metal or metalloid to those atoms.", "Electrons between the atoms, as in an electride, count as an atom's unless the density has a maximum there.", "The values leave out spin–orbit coupling."], "structure": {"cell": {"a": 5.485, "b": 11.078, "c": 3.927}, "sites": [["Pd", "4g", 0.246, 0.3781, 0], ["Pt", "2b", 0, 0, 0.5], ["Pt", "4g", 0.2501, 0.1229, 0], ["Pt", "4h", 0.0039, 0.7427, 0.5], ["Al", "2d", 0, 0.5, 0.5]], "relaxed_in": "r²SCAN", "starting_structure": "a calculated one from the Alexandria database"}, "values": {"mean_charges_e": {"Pd": -0.07, "Pt": -0.4, "Al": 2.14}, "charges_of_unlike_sites_e": {"Pt1": -0.46, "Pt2": -0.45, "Pt3": -0.32}, "mean_basin_volumes_Å3": {"Pd": 14.5, "Pt": 17.0, "Al": 5.3}}, "ground_state": {"method": "r²SCAN", "program": "our DFT code", "energy_above_hull_meV_per_atom": 27, "magnetic_order": "none"}, "notes_on_the_results": {"notes": ["The remaining notes are on the crystal's structure and ground state.", "The crystal lies 27 meV per atom above another structure of this formula, one built by analogy with a form of Pd₂Pt₅Zn, in space group I4/mmm."]}, "run_times": {"this_property": ["Our DFT code, r²SCAN single point with Bader charges (16 atoms, 378 k-points): 28 s on 16 vCPUs (Intel Xeon)."]}}